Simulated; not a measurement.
{"formula": "Ca3BiAs", "space_group": "Pmmn", "property": "phonon spectrum", "method": {"name": "harmonic phonons by finite displacements in r²SCAN+rVV10", "program": "The DFT code for the forces and phonopy 4.13 for the interpolation, with our own scripts for the force constants and sums", "known_error": "In our tests of r²SCAN on insulators without moments, the highest optical frequency at Γ, without any longitudinal shift, was typically 1.3% from the measured one (91 crystals) and the entropy at 298 K 1.2% (62), with nine in ten within about 6 and 4%, but one soft polar mode was 30% too low."}, "notes": ["The force constants are from frozen waves at 10 distinct wavevectors, on a superlattice that is at least 17 Å across.", "The LO–TO splitting is from Born charges and ε∞ found by perturbation theory with r²SCAN.", "The sums over the modes are given whether or not the crystal survives to each temperature, and leave out anharmonicity and thermal expansion.", "An instability between the calculated wavevectors could be missed, as could a weak one to a uniform strain.", "The Debye temperature is that of a Debye spectrum with the same mean frequency, and can lie far from the usual one, which rests on the sound waves.", "The dispersion's lines are in the reciprocal axes of the conventional cell, and run from Γ up to the wave that doubles the primitive cell. A point with * is interpolated, which is least sure for the lowest branches, and can make a real mode imaginary. At ζ = 0 the longitudinal modes have their shift for that direction.", "Wavevectors q are in the reciprocal axes of the conventional cell.", "The vibrations are calculated without spin–orbit coupling, which can shift them with such heavy atoms.", "The remaining notes are on the crystal's structure and ground state.", "Without spin–orbit coupling, the gap in r²SCAN+rVV10 of a compound of Pb, Bi or Po can be far wider than the real one, as it is in PbTe and Bi₂Te₃.", "With spin–orbit coupling a gap in r²SCAN+rVV10 is usually too narrow, so it needn't be nearer the real one than the gap without."], "values": {"has_imaginary_modes": false, "highest_frequency_cm-1": 256, "optical_frequencies_at_gamma_cm-1": [29, 47, 60, 70, 70, 83, 90, 95, 103, 117, 121, 133, 135, 156, 156, 175, 178, 178, 179, 182, 192, 192, 197, 197, 216, 240, 256], "frequencies_at_zone_boundary_cm-1": {"q = (0, 0, 1/2)": [31, 34, 43, 45, 52, 56, 58, 61, 77, 87, 88, 108, 118, 130, 133, 139, 153, 156, 172, 177, 182, 182, 188, 192, 193, 196, 214, 231, 238, 250], "q = (1/2, 0, 0)": [38, 38, 48, 48, 65, 65, 84, 84, 107, 107, 111, 111, 129, 129, 133, 133, 139, 139, 162, 162, 184, 184, 188, 188, 202, 202, 225, 225, 228, 228], "q = (0, 1/2, 1/2)": [39, 39, 57, 57, 60, 60, 64, 64, 78, 78, 114, 114, 125, 125, 154, 154, 161, 161, 172, 172, 174, 174, 192, 192, 195, 195, 211, 211, 239, 239], "q = (1/2, 0, 1/2)": [40, 40, 49, 49, 66, 66, 79, 79, 105, 105, 118, 118, 128, 128, 129, 129, 140, 140, 156, 156, 185, 185, 185, 185, 207, 207, 217, 217, 243, 243], "q = (0, 1/2, 0)": [44, 44, 49, 49, 53, 53, 72, 72, 84, 84, 99, 99, 126, 126, 155, 155, 156, 156, 173, 173, 173, 173, 195, 195, 197, 197, 226, 226, 233, 233], "q = (1/2, 1/2, 0)": [49, 49, 51, 51, 63, 63, 85, 85, 102, 102, 112, 112, 130, 130, 145, 145, 154, 154, 173, 173, 178, 178, 188, 188, 202, 202, 213, 213, 222, 222], "q = (1/2, 1/2, 1/2)": [50, 50, 51, 51, 67, 67, 78, 78, 112, 112, 112, 112, 127, 127, 142, 142, 145, 145, 179, 179, 180, 180, 184, 184, 200, 200, 220, 220, 221, 221]}, "dispersion_cm-1": {"(ζ, 0, 0)": {"ζ = 0": [0, 0, 0, 29, 47, 60, 70, 70, 84, 90, 95, 103, 117, 121, 133, 135, 156, 156, 175, 178, 179, 182, 191, 192, 197, 197, 216, 226, 240, 256], "ζ = 1/4*": [40, 43, 46, 48, 49, 69, 70, 79, 88, 90, 103, 117, 121, 127, 129, 132, 149, 152, 165, 170, 181, 182, 189, 191, 196, 206, 219, 220, 235, 240], "ζ = 1/2": [38, 38, 48, 48, 65, 65, 84, 84, 107, 107, 111, 111, 129, 129, 133, 133, 139, 139, 162, 162, 184, 184, 188, 188, 202, 202, 225, 225, 228, 228]}, "(0, ζ, 0)": {"ζ = 0": [0, 0, 0, 47, 60, 65, 70, 70, 83, 90, 95, 103, 117, 130, 133, 135, 156, 156, 175, 178, 178, 179, 192, 192, 197, 197, 215, 216, 240, 256], "ζ = 1/4*": [26, 29, 40, 47, 56, 66, 67, 71, 83, 93, 95, 97, 120, 128, 143, 146, 156, 157, 167, 174, 176, 190, 190, 193, 196, 197, 219, 220, 235, 249], "ζ = 1/2": [44, 44, 49, 49, 53, 53, 72, 72, 84, 84, 99, 99, 126, 126, 155, 155, 156, 156, 173, 173, 173, 173, 195, 195, 197, 197, 226, 226, 233, 233]}, "(0, 0, ζ)": {"ζ = 0": [0, 0, 0, 29, 47, 60, 70, 70, 83, 90, 102, 103, 117, 121, 133, 135, 156, 156, 175, 178, 178, 182, 192, 192, 197, 197, 204, 235, 240, 256], "ζ = 1/4*": [20, 25, 31, 34, 44, 63, 63, 66, 79, 88, 96, 106, 117, 126, 133, 137, 155, 156, 173, 178, 180, 182, 191, 192, 192, 197, 210, 234, 240, 253], "ζ = 1/2": [31, 34, 43, 45, 52, 56, 58, 61, 77, 87, 88, 108, 118, 130, 133, 139, 153, 156, 172, 177, 182, 182, 188, 192, 193, 196, 214, 231, 238, 250]}}, "density_of_states": {"bin_width_cm-1": 20, "percent_of_modes": [0, 3, 13, 9, 7, 9, 9, 10, 9, 13, 10, 7, 1]}, "mean_frequency_cm-1": 136, "mean_frequency_by_element_cm-1": {"Ca": 158, "Bi": 68, "As": 137}, "debye_temperature_of_the_mean_frequency_K": 260, "widest_gap_cm-1": 0, "zero_point_energy_meV_per_atom": 25.2, "vibrational_free_energy_meV_per_atom": {"50 K": 24, "100 K": 19, "200 K": -6, "298 K": -41, "600 K": -194, "1000 K": -456}, "vibrational_entropy_J_per_K_mol_atoms": {"50 K": 5.9, "100 K": 15.6, "200 K": 29.9, "298 K": 39.3, "600 K": 56.3, "1000 K": 69.0}, "isochoric_heat_capacity_J_per_K_mol_atoms": {"50 K": 9.8, "100 K": 18.0, "200 K": 22.8, "298 K": 23.9, "600 K": 24.7, "1000 K": 24.8}, "isochoric_specific_heat_at_298_K_J_per_g_K": 0.296, "mean_on_site_force_constant_N_per_m": {"Ca": 66, "Bi": 72, "As": 91}, "rms_displacement_along_one_axis_at_298_K_Å": {"Ca": 0.126, "Bi": 0.111, "As": 0.094}, "rms_displacement_along_one_axis_at_0_K_Å": {"Ca": 0.058, "Bi": 0.038, "As": 0.044}, "rms_displacement_by_axis_at_298_K_Å": {"Ca": {"a": 0.11, "b": 0.151, "c": 0.113}, "Bi": {"a": 0.088, "b": 0.129, "c": 0.113}, "As": {"a": 0.094, "b": 0.094, "c": 0.095}}}, "structure": {"origin_choice": 2, "cell": {"a": 4.583, "b": 7.231, "c": 9.14}, "sites": [["Ca", "2a", 0.25, 0.25, 0.0728], ["Ca", "4e", 0.25, 0.0098, 0.6611], ["Bi", "2b", 0.25, 0.75, 0.1514], ["As", "2a", 0.25, 0.25, 0.3951]], "relaxed_in": "r²SCAN+rVV10", "starting_structure": "a calculated one from the Alexandria database"}, "ground_state": {"method": "r²SCAN+rVV10", "program": "dft", "energy_above_hull_meV_per_atom": 0, "magnetic_order": "none"}, "notes_on_the_results": {"notes": ["The optical frequencies at Γ are without the shift of the longitudinal modes, which takes none above the highest.", "The zone's boundary is listed only where a wave doubles the cell. The softest mode there has 65% of its kinetic energy on Bi and 33% on Ca, and moves the atoms mostly along b. Ca moves furthest.", "The spectrum has no gap wider than 6 cm⁻¹."]}, "run_times": {"this_property": ["r²SCAN+rVV10 single point, 60 runs: from 14 s (10 atoms, 256 k-points) to 8.9 min (40 atoms, 64 k-points) on 16 vCPUs, summing to 88 min.", "r²SCAN DFPT permittivity and Born charges with their ground state (10 atoms, 90 k-points, further k-points of its own for the field's response): 61 s on 16 vCPUs (AMD EPYC).", "phonopy, phonon spectrum and thermal properties from given force constants (10 atoms): 2 s on 4 vCPUs (Intel Xeon).", "phonopy, phonon density of states from given force constants (10 atoms): 1 s on 4 vCPUs (Intel Xeon).", "phonopy, phonon dispersion from given force constants (10 atoms): 1 s on 4 vCPUs (Intel Xeon).", "Together these used 24 vCPU-hours."]}}